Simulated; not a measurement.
{"formula": "AgGeTaO5", "space_group": "C2/c", "property": "lattice thermal conductivity", "of": {"temperature_K": 300}, "method": {"name": "harmonic phonons by finite displacements in r²SCAN", "program": "Our DFT code for the forces and phonopy 4.13 for the interpolation, with our own scripts for the force constants and sums", "known_error": "In our tests of r²SCAN, 11 of 136 crystals with a measured structure had an imaginary mode, and in 7 crystals whose lowest mode was at 20i to 73i cm⁻¹, VASP's lay within 9 cm⁻¹ of it."}, "notes": ["Wavevectors q are in the reciprocal axes of the conventional cell. After ≡ comes the shortest equivalent one.", "The values leave out spin–orbit coupling.", "The remaining notes are on the crystal's structure and ground state.", "r²SCAN puts Cu's and Ag's filled d levels too high, so such a compound's gap is typically 0.8 to 1.5 eV too narrow, and can close."], "values": {"conductivity_W_per_m_K": null}, "structure": {"cell": {"a": 6.909, "b": 9.01, "c": 7.466, "beta": 115.14}, "sites": [["Ag", "4e", 0, 0.3285, 0.25], ["Ge", "4e", 0, 0.6841, 0.25], ["Ta", "4a", 0, 0, 0], ["O", "4e", 0, 0.0629, 0.25], ["O", "8f", 0.0953, 0.2036, 0.6129], ["O", "8f", 0.199, 0.4345, 0.9091]], "relaxed_in": "r²SCAN", "starting_structure": "a calculated one from the Open Quantum Materials Database"}, "ground_state": {"method": "r²SCAN", "program": "our DFT code", "energy_above_hull_meV_per_atom": 9, "magnetic_order": "none"}, "notes_on_the_results": {"notes": ["No conductivity was calculated, since the Boltzmann equation needs every phonon to be real.", "There are imaginary modes at 2 of the 6 wavevectors that were calculated. The lowest calculated mode is 16i cm⁻¹ at the zone-boundary point q = (1, 0, 0) ≡ (0, 1, 0). It has 52% of its kinetic energy on Ta and 46% on Ag. Ag moves furthest. So the crystal would probably distort at 0 K, unless zero-point motion prevents it. Heat can make such a structure stable, which harmonic phonons can't show. The interpolation between the waves goes down to 26i cm⁻¹, which may be its own error."]}, "run_times": {"this_property": ["Our DFT code, r²SCAN single point (16 atoms, 96 k-points): 21 s on 4 vCPUs (AMD EPYC).", "Our DFT code, r²SCAN single point, 121 runs: from 7 s (16 atoms, 96 k-points) to 33 s (32 atoms, 48 k-points) on 16 vCPUs (AMD EPYC), summing to 37 min.", "Our DFT code, r²SCAN DFPT permittivity and Born charges with their ground state (16 atoms, 84 k-points, further k-points of its own for the field's response): 21 s on 16 vCPUs (AMD EPYC).", "phonopy, phonon spectrum and thermal properties from given force constants (16 atoms): 6 s on 4 vCPUs (AMD EPYC).", "phonopy, phonon density of states from given force constants (16 atoms): 3 s on 4 vCPUs (AMD EPYC).", "Together these used 9.9 vCPU-hours."]}}